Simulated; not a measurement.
{"material": "amorphous Ge₂₆As₁₇Sb₁₃Se₄₄", "nominal_atomic_percent": {"As": 17.0, "Ge": 26.0, "Sb": 13.0, "Se": 44.0}, "how_its_cells_were_made": "A learned potential (a NEP) cooled 6 melts of about 100 atoms (starting temperature 1200 K) at 0.7 K/ps, under 0.3 GPa, and another, PET-MAD, annealed them. VASP, in r²SCAN+rVV10 without spin, then relaxed each glass's atoms and volume at 0 K. The melts were cooled under a load, which was chosen to bring six trial glasses near their measured densities. So fast a quench leaves more disorder than a real glass has, and the composition may really crystallise or unmix.", "cell": "Number 6 of 6. One cell's values scatter about the glass's.", "atoms_in_the_cell": {"As": 17, "Ge": 26, "Sb": 13, "Se": 44}, "structure": {"method": "A learned potential's quench, last relaxed in r²SCAN+rVV10 by our DFT code.", "cubic_cell_side_angstrom": 14.126, "positions_angstrom": {"As": [[2.38, 9.14, 5.66], [4.33, 8.74, 7.14], [5.64, 5.01, 12.92], [5.85, 2.74, 11.94], [0.48, 12.25, 9.82], [3.42, 7.79, 3.87], [13.32, 13.13, 7.93], [3.59, 13.28, 6.19], [1.25, 4.29, 3.62], [13.06, 3.93, 4.26], [1.55, 10.68, 8.3], [12.75, 10.81, 10.52], [9.27, 11.37, 10.6], [2.54, 8.85, 9.65], [4.02, 1.58, 13.13], [11.31, 12.54, 11.44], [2.25, 1.19, 5.87]], "Ge": [[11.12, 13.63, 3.57], [6.6, 4.69, 8.7], [7.53, 7.12, 3.4], [6.21, 4.92, 1.21], [11.25, 6.63, 5.99], [0.49, 0.19, 4.46], [12.88, 7.03, 9.68], [7.98, 5.37, 12.27], [7.78, 13.18, 11.46], [3.37, 3.78, 0.04], [0.74, 11.32, 13.89], [11.84, 9.55, 7.75], [8.55, 10.83, 2.78], [13.91, 3.38, 10.04], [1.19, 4.25, 1.1], [3.4, 4.6, 8.89], [12.83, 2.43, 2.25], [1.37, 6.69, 3.1], [7.91, 2.26, 13.24], [5.46, 0.41, 0.52], [5.98, 11.6, 8.29], [13.67, 9.68, 12.51], [3.47, 12.34, 8.57], [11.46, 11.19, 0.85], [7.64, 13.81, 7.55], [0.88, 0.84, 7.89]], "Sb": [[11.67, 0.37, 9.58], [2.84, 11.41, 4.32], [4.34, 6.33, 5.93], [4.06, 10.56, 11.12], [11.82, 6.18, 3.4], [4.12, 11.08, 0.7], [5.79, 13.6, 4.55], [8.84, 1.98, 5.11], [7.32, 8.93, 0.08], [7.71, 5.54, 6.38], [0.85, 7.65, 11.36], [7.97, 8.23, 7.61], [2.28, 0.19, 10.12]], "Se": [[9.99, 8.74, 5.95], [10.93, 1.04, 1.77], [0.69, 1.05, 2.26], [9.19, 8.46, 1.99], [9.04, 13.5, 4.67], [6.38, 9.38, 5.89], [8.93, 1.8, 7.68], [5.92, 10.44, 2.56], [6.33, 13.9, 9.67], [13.74, 2.92, 7.75], [4.27, 8.98, 13.18], [6.2, 12.58, 13.2], [2.3, 12.71, 12.92], [9.25, 11.95, 8.27], [11.55, 11.27, 3.28], [0.41, 11.99, 4.77], [5.75, 7.29, 1.53], [4.97, 2.95, 8.23], [8.12, 4.82, 2.6], [8.4, 4.27, 10.17], [2.0, 4.06, 10.76], [13.09, 12.8, 0.28], [9.29, 0.77, 12.05], [6.24, 1.98, 4.81], [2.17, 5.4, 7.03], [12.39, 0.63, 5.26], [4.36, 3.91, 2.27], [11.94, 9.04, 14.03], [1.47, 6.64, 0.73], [7.4, 1.49, 1.3], [8.58, 7.62, 12.25], [6.35, 9.93, 10.04], [10.16, 4.97, 7.22], [4.15, 13.96, 2.43], [13.13, 3.7, 0.29], [9.51, 3.98, 13.48], [13.44, 1.39, 11.29], [10.88, 8.34, 9.75], [13.3, 7.32, 7.26], [9.2, 11.76, 0.49], [4.98, 6.23, 9.67], [1.79, 10.17, 1.65], [13.61, 8.01, 3.75], [12.15, 4.91, 10.52]]}}, "density": {"method": "The volume that VASP's r²SCAN+rVV10 gave after the learned potential's quench.", "known_error": "It was about 4% under the measured density in 32 chalcogenide glasses and films.", "g_per_cm3": 4.84}, "thermal_conductivity": {"method": "Calculated by the harmonic theory of Allen and Feldman, in r²SCAN+rVV10 without spin, by our plane-wave PAW DFT code. That relaxed the cell's atoms again at its volume, to 0.003 eV/Å, and found its force constants by perturbation theory, at 300 eV and Γ. They were interpolated to 4×4×4 wavevectors, with the long-ranged forces of the Born charges. A mode's diffusivity sums its couplings to the others by the heat flux, and we gave that sum's delta function a Gaussian's standard deviation of 0.41 meV, which is four spacings of the lower half of the modes. The modes have Bose–Einstein statistics, and the structure is frozen at every temperature. Anharmonicity, the long free paths of sound waves, any electrons' heat and a film's interfaces are left out.", "known_error": "It usually reads low, and it failed its check on changes. For about 35 chalcogenide glasses and films at room temperature, it gave a median of about 0.75 of the measured value, and 0.6 to 1.15 for eight in ten. Most bulk selenides read about 0.7, as did Ge₂Sb₂Te₅, the best-measured film, while one laboratory's films and two Te-rich glasses mostly read high. It followed the changes among bulk Ge–Ga–Se glasses, but among like tellurides it did worse than assuming none. Other temperatures are unchecked, and many such glasses soften or crystallise below 600 K.", "at_300_k_w_per_m_k": 0.163, "along_x_y_and_z_at_300_k_w_per_m_k": [0.192, 0.152, 0.144], "by_temperature_w_per_m_k": {"100 K": 0.147, "150 K": 0.156, "200 K": 0.16, "250 K": 0.162, "300 K": 0.163, "400 K": 0.164, "500 K": 0.164, "600 K": 0.165}}, "dielectric_response": {"method": "Perturbation theory in r²SCAN+rVV10 by our DFT code, on one shifted k-point, with the ions' part from the harmonic modes at Γ. One soft mode can dominate that part in a cell.", "known_error": "These weren't checked against measurements, and defect levels in a quenched cell's gap can inflate them. In 99 chalcogenide cells the electronic constant was a median 6% above that of a method in VASP, and the static one 9%. In this cell, the program warned that the k-points may be too few for this response.", "electronic_dielectric_constant": 10.9, "static_dielectric_constant": 19.0, "mean_born_charges_e": {"As": -0.23, "Ge": 2.15, "Sb": 2.11, "Se": -1.81}}, "run_times": ["r²SCAN+rVV10 relaxation, perturbation theory with a field and Allen–Feldman sums in our DFT code (100 atoms): 1,024 s on 16 vCPUs (AMD EPYC)."]}